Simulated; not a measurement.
{"formula": "TiTa3Cr8", "space_group": "R3m", "property": "Bader charges", "method": {"name": "r²SCAN, with Bader's analysis of the density", "program": "our DFT code", "known_error": "In our tests on over 100 crystals, our DFT code's and VASP's mean charges of an element differed by 0.01 e in the median, and by about 0.3 e at most, in perchlorates, where our DFT code's match a calculation with all the electrons."}, "notes": ["Sites are numbered by element in the order of the structure's list, and are given only where an element's atoms differ by 0.05 e or more.", "A Bader charge is not an oxidation state: in a salt it's usually smaller, and in an alloy it also counts how the atoms share the space.", "Our own script averages the atoms' charges, and gives any maximum of the density on a bond between two like atoms of a non-metal or metalloid to those atoms.", "Electrons between the atoms, as in an electride, count as an atom's unless the density has a maximum there.", "The values leave out spin–orbit coupling.", "The remaining notes are on the crystal's structure and ground state.", "r²SCAN puts the magnetic metals Cr, Fe and Co too low in energy beside many of their compounds, so one that has been made can seem unstable, most of all where that element is among its competing phases."], "values": {"mean_charges_e": {"Ti": 1.35, "Ta": 0.67, "Cr": -0.42}, "charges_of_unlike_sites_e": {"Ta1": 0.67, "Ta2": 0.72, "Ta3": 0.61, "Cr1": -0.47, "Cr2": -0.37, "Cr3": -0.4, "Cr4": -0.44}, "mean_basin_volumes_Å3": {"Ti": 10.0, "Ta": 15.6, "Cr": 13.2}}, "structure": {"cell": {"a": 4.861, "c": 23.814}, "sites": [["Ti", "3a", 0, 0, 0], ["Ta", "3a", 0, 0, 0.1243], ["Ta", "3a", 0, 0, 0.4998], ["Ta", "3a", 0, 0, 0.6255], ["Cr", "3a", 0, 0, 0.3124], ["Cr", "3a", 0, 0, 0.8124], ["Cr", "9b", 0.1665, 0.8335, 0.8961], ["Cr", "9b", 0.1669, 0.8331, 0.3954]], "relaxed_in": "r²SCAN", "starting_structure": "a guess, made by putting other elements into another crystal's structure, and relaxing or resizing it with learned potentials"}, "ground_state": {"method": "r²SCAN", "program": "our DFT code", "energy_above_hull_meV_per_atom": 55, "magnetic_order": "none"}, "run_times": {"this_property": ["Our DFT code, r²SCAN single point with Bader charges (12 atoms, 500 k-points): 69 s on 4 vCPUs (AMD EPYC)."]}}